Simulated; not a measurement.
{"formula": "RhAsSe", "space_group": "Pca2_1", "property": "elastic stiffness", "method": {"name": "r²SCAN, from the stresses under strains of about 1% with the atoms relaxed, at 0 K", "program": "dft", "known_error": "In our tests of r²SCAN on semiconductors and insulators without moments, the bulk modulus was typically 6% from the measured one (167 crystals), and the shear modulus 4%, mostly too high (57)."}, "notes": ["The constants are the independent ones, in Voigt's notation, with x along a and y in the plane of a and b.", "The first three moduli are a polycrystal's, as Hill's means of Reuss's and Voigt's bounds, and they give the sound speeds and the Debye temperature. The hydrostatic bulk modulus is a single crystal's, in the limit of zero pressure. The minimum conductivity is Cahill's estimate of what vibrations alone would carry in the same solid fully disordered, at high temperature, and isn't the crystal's.", "An elastically stable crystal can still have unstable vibrations."], "structure": {"cell": {"a": 5.966, "b": 5.99, "c": 5.955}, "sites": [["Rh", "4a", 0.0066, 0.2428, 0], ["As", "4a", 0.1185, 0.1271, 0.3788], ["Se", "4a", 0.1166, 0.6361, 0.1133]], "relaxed_in": "r²SCAN", "starting_structure": "a calculated one from the Open Quantum Materials Database"}, "values": {"bulk_modulus_GPa": 142, "shear_modulus_GPa": 91.1, "young_modulus_GPa": 225, "poisson_ratio": 0.24, "elastically_stable": true, "elastic_constants_GPa": {"C11": 304, "C12": 61.8, "C13": 62.6, "C22": 296, "C23": 59.8, "C33": 307, "C44": 75.1, "C55": 75.8, "C66": 75.8}, "density_g_per_cm3": 8.01, "hydrostatic_bulk_modulus_GPa": 142, "bulk_modulus_bounds_GPa": [142, 142], "shear_modulus_bounds_GPa": [88.8, 93.5], "universal_anisotropy_index": 0.26, "bulk_over_shear_modulus": 1.55, "young_moduli_along_x_y_z_GPa": [282, 276, 287], "linear_compressibilities_along_x_y_z_per_TPa": [2.32, 2.43, 2.31], "longitudinal_sound_speed_km_per_s": 5.73, "transverse_sound_speed_km_per_s": 3.37, "mean_sound_speed_km_per_s": 3.74, "debye_temperature_K": 427, "minimum_lattice_thermal_conductivity_W_per_m_K": 1.0}, "measured": ["Measured on RhAsSe (pyrite type, Pa-3): density 8.16 g/cm³ (298 K, X-ray density)."], "ground_state": {"method": "r²SCAN", "program": "dft", "energy_above_hull_meV_per_atom": 0, "magnetic_order": "none"}, "notes_on_the_results": {"notes": ["The remaining notes are on the crystal's structure and ground state.", "At its size, the gap in r²SCAN is typically 20 to 40% too narrow, by our tests, and can be under half the real one."]}, "run_times": {"this_property": ["r²SCAN relaxation in a fixed cell for the elastic constants, 6 runs (12 atoms, 96 k-points, 4 steps): 11 to 29 s each on 16 vCPUs, summing to 2.1 min."]}}